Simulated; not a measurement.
{"formula": "MgCdTe2", "space_group": "Cm", "property": "large polarons", "method": {"name": "r²SCAN+rVV10, by Fröhlich's model and Feynman's solution of it, from the band masses, the Born charges and the vibrations at Γ, with the response to a field in r²SCAN", "program": "dft", "known_error": "In our tests on six simple semiconductors and halides, the electrons' coupling lay within 20% of the value that follows from measurements in five (listed by Devreese, arXiv:cond-mat/0004497) and was half of it in CuCl (whose measured phonon we took from memory), and holes, edges of d or f bands and compounds of Pb, Bi or Po weren't tested."}, "notes": ["Spin–orbit coupling is left out. Where an edge is made of the levels of Te, other than s levels, it can change that carrier's mass severalfold, and the other values change with the mass.", "Masses are in electron masses, at the polar phonons' energy from each band edge, and α is the Fröhlich coupling. The model leaves out short-range forces, which can trap a carrier whatever its α.", "The remaining notes are on the crystal's structure and ground state.", "The gap in r²SCAN+rVV10 is typically 20 to 30% too narrow, by our tests.", "With spin–orbit coupling a gap in r²SCAN+rVV10 is usually too narrow, so it needn't be nearer the real one than the gap without."], "structure": {"cell": {"a": 15.197, "b": 4.586, "c": 7.92, "beta": 100.07}, "sites": [["Mg", "2a", 0, 0, 0], ["Mg", "2a", 0.2507, 0, 0.7508], ["Cd", "2a", 0.5011, 0, 0.5003], ["Cd", "2a", 0.7504, 0, 0.2471], ["Te", "2a", 0.065, 0, 0.6922], ["Te", "2a", 0.3123, 0, 0.4398], ["Te", "2a", 0.5613, 0, 0.1826], ["Te", "2a", 0.814, 0, 0.9322]], "relaxed_in": "r²SCAN+rVV10", "starting_structure": "a calculated one from the Alexandria database"}, "values": {"electron_frohlich_coupling": 0.47, "electron_polaron_binding_meV": 12, "electron_polaron_mass_m_e": 0.17, "hole_frohlich_coupling": 0.968, "hole_polaron_binding_meV": 25, "hole_polaron_mass_m_e": 0.84, "mean_longitudinal_polar_phonon_meV": 25}, "ground_state": {"method": "r²SCAN+rVV10", "program": "dft", "energy_above_hull_meV_per_atom": 2, "magnetic_order": "none"}, "notes_on_the_results": {"notes": ["ε∞ is 6.04 and ε₀ is 8.64, and 1/ε∞ − 1/ε₀, as a mean over directions, is 0.0499. The longitudinal polar modes that screen most lie between 19 and 34 meV.", "Electrons, at Γ: the conductivity mass is 0.16, and α uses ⟨√m⟩² = 0.16. Summed over the polar modes, α is 0.47, and with a mean phonon of 25 meV the length √(ħ/2mω) is 31.3 Å. The polaron is bound by 11.8 meV, and its mass is 0.17.", "Holes, at Γ: the conductivity mass is 0.68, and α uses ⟨√m⟩² = 0.66, over 3 bands. Summed over the polar modes, α is 0.97, and with a mean phonon of 25 meV the length √(ħ/2mω) is 15.2 Å. The polaron is bound by 24.5 meV, and its mass is 0.84. With the band's anisotropy, the coupling adds to the polaron's mass, to first order, as α = 1.20 would in a round band. By direction and band, the masses run from about 0.15 to 3.8 or more, so one mass stands for them only roughly.", "Each band within 0.12 eV of an edge is calculated out to 0.4 Å⁻¹ from it, and interpolated smoothly between the calculated directions. The conductivity mass is from the carriers' mean squared speed in those bands, by Boltzmann's weights. Their kT is set to two fifths of the phonons' energy, so that a parabolic band's current would be carried at that energy.", "For the coupling and the range of masses, a band is taken as a parabola in each direction, which understates α and the polaron's mass where it flattens further out. Where it doesn't reach the phonons' energy, the parabola is fitted where it comes nearest to that, and is rough. In the coupling, a split-off band counts by its Boltzmann factor at 300 K, or is left out if it's over 0.04 eV away and flat in some direction. A polaron's mass is the conductivity mass times the factor that Feynman's whole solution gives for the ellipsoid that best fits its band."]}, "run_times": {"this_property": ["r²SCAN+rVV10 finite-difference Γ-point phonons with their ground state (8 atoms, 72 k-points): 1.8 min on 16 vCPUs (AMD EPYC).", "r²SCAN DFPT permittivity and Born charges with their ground state (8 atoms, 72 k-points, further k-points of its own for the field's response): 49 s on 16 vCPUs (AMD EPYC).", "r²SCAN+rVV10 single point with band energies (8 atoms, 36 k-points, bands at 105 k-points): 15 s on 16 vCPUs (AMD EPYC).", "Together these used 46 vCPU-minutes."]}}